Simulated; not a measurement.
{"formula": "CaCoP", "space_group": "P4/nmm", "property": "magnetic ground state among collinear orders", "method": {"name": "r²SCAN+rVV10", "program": "dft", "known_error": "On metals of V to Ni other than oxides and halides in our tests, it told rightly whether a magnet has a net moment or is an antiferromagnet in 82 of 96, made strong magnets' net moments 14% too large on average, and gave moments to 13 of 22 that have no magnetic order. Its competing phases and elements may have used any of our builds. Put on one zero, their energies agreed within 0.13 meV per atom in nine of ten, but about one magnetic run in fifty ended in another state."}, "notes": ["The moments are spins alone, and a site's is that within a sphere whose radius is about 0.4 of its atom's shortest bond.", "The polarisation is averaged over about 0.1 eV.", "Moments that are too large can reverse the polarisation's sign, as they do in iron.", "r²SCAN puts the magnetic metals Cr, Fe and Co too low in energy beside many of their compounds, so one that has been made can seem unstable, most of all where that element is among its competing phases.", "In our tests, without rVV10, r²SCAN made most magnetic metals' net moments too large, a few by over half. A weak moment can be several times too large, and even a large one may not be real."], "caution": "Some of these results are doubtful; see the notes after them.", "structure": {"origin_choice": 2, "cell": {"a": 3.755, "c": 7.96}, "sites": [["Ca", "2c", 0.25, 0.25, 0.3029], ["Co", "2a", 0.75, 0.25, 0], ["P", "2c", 0.25, 0.25, 0.8533]], "relaxed_in": "r²SCAN+rVV10", "starting_structure": "a calculated one from the Alexandria database"}, "values": {"magnetic_order": "ferromagnetic", "kind_of_order_is_decided_in_this_method": false, "net_moment_μB_per_formula_unit": 0.51, "magnetisation_T": 0.11, "site_moments_μB": {"Co": 0.56}, "spin_polarisation_at_fermi_level_percent": 34, "list_of_orders": [{"order": "parallel spins", "energy_meV_per_magnetic_atom": 0}, {"order": "spins opposed in none of the Co–Co pairs at 2.65 Å and all at 7.95 Å", "energy_meV_per_magnetic_atom": 1.7}, {"order": "spins opposed in half of the Co–Co pairs at 2.65 Å and none at 7.95 Å (0.7 μB on Co)", "energy_meV_per_magnetic_atom": 13.1}, {"order": "spins opposed in half of the Co–Co pairs at 2.65 Å and half at 7.95 Å", "energy_meV_per_magnetic_atom": 17.2}]}, "ground_state": {"method": "r²SCAN+rVV10", "program": "dft", "energy_above_hull_meV_per_atom": 97}, "notes_on_the_results": {"notes": ["By their coarse meshes of k-points, the list's energies can be several meV off.", "The magnetic order is undecided, since the lowest states are too close to rank with confidence. One of them has opposed spins and no net moment, and the values are for another.", "This is the lowest state found from 12 collinear starts. The list's distances and energies, per Co, are from rougher runs with fewer k-points, on the structure relaxed from parallel spins. The list leaves out further states, from +19.5 up."]}}